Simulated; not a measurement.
{"formula": "Gd3YC2Te2", "space_group": "P3m1", "property": "band gap", "method": {"name": "HSE06, without phonons or spin–orbit coupling", "program": "dft", "known_error": "In our tests HSE06 left no gap in two magnets that are measured to have one of about 1 eV or more."}, "notes": ["The calculation keeps the crystal's symmetry, so it could miss a gap that needs orbitals or charges to order, or atoms to pair.", "The remaining notes are on the crystal's structure and ground state.", "r²SCAN can choose the wrong magnetic order in a metal."], "caution": "The crystal's structure or ground state is in some doubt; see the notes after the results.", "values": {"band_gap_eV": 0.0}, "structure": {"cell": {"a": 3.879, "c": 14.126}, "sites": [["Gd", "1a", 0, 0, 0], ["Gd", "1a", 0, 0, 0.3135], ["Gd", "1b", "1/3", "2/3", 0.5023], ["Y", "1b", "1/3", "2/3", 0.8127], ["C", "1c", "2/3", "1/3", 0.4082], ["C", "1c", "2/3", "1/3", 0.9061], ["Te", "1a", 0, 0, 0.6594], ["Te", "1b", "1/3", "2/3", 0.1569]], "relaxed_in": "r²SCAN", "starting_structure": "a calculated one from the Open Quantum Materials Database"}, "ground_state": {"method": "r²SCAN", "program": "dft", "energy_above_hull_meV_per_atom": 18, "band_gap_eV": 0.0, "band_gap_with_spin_orbit_eV": 0.0, "magnetic_order": "ferrimagnetic", "kind_of_order_is_decided_in_this_method": false}, "notes_on_the_results": {"notes": ["The valence and conduction bands overlap, by at least 0.57 eV.", "Neither spin has a gap at the Fermi level in HSE06.", "The remaining notes are on the crystal's structure and ground state.", "The magnetic order is undecided, since the lowest states are too close to rank with confidence."]}, "run_times": {"this_property": ["HSE06 single point with band energies, 2 runs (8 atoms, 98 k-points, bands at 3 k-points, spin-polarised): 1.7 to 1.9 min each on 16 vCPUs (Intel Xeon).", "PBEsol+U single point, 2 runs (8 atoms, 16 k-points, spin-polarised): 6 to 7 s each on 4 vCPUs (Intel Xeon).", "PBEsol+U search for the lowest filling of the orbitals (8 atoms, 16 k-points, spin-polarised, light settings): 11 s on 4 vCPUs (Intel Xeon).", "Together these used 60 vCPU-minutes."]}}